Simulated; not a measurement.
{"formula": "Y8As3PSe4", "space_group": "R-3m", "property": "optical response and colour of a metal", "method": {"name": "r²SCAN", "program": "dft", "known_error": "In our tests on 21 metals, its reflectance near 633 nm missed the measured one by 4 percentage points in the median, but by 19 to 28 in copper, TiN and AuAl₂, and in an earlier test by 38 in VN."}, "notes": ["The spectrum is that of independent particles, without local fields or spin–orbit coupling. The free electrons' damping isn't calculated, but taken as 0.1 eV. The transitions between bands are smeared by 0.1 eV, and their lifetimes, which would smooth peaks and dips, are left out.", "A reflectance is a flat surface's at normal incidence, and the colour is that of its mirror reflection in daylight. They and ε are means over polarisations. The film is free-standing and has that mean ε, and the sunlight is AM1.5G. The sphere is far smaller than the wavelength, and a value for a range is a mean over photon energy. The dip is the lowest clear local minimum from 390 to 750 nm, and its place is only rough.", "The lowest plasmon is taken as the first energy at which ε₁ rises through zero with an ε₂ under 2, or under 5 if that zero is sharp. The strongest peak of energy loss can lie far higher."], "values": {"unscreened_plasma_energy_of_free_electrons_eV": 4.45, "least_unscreened_plasma_energy_over_polarisations_eV": 4.01, "polarisation_of_plasmon_and_onset": "across c", "lowest_plasmon_eV": 1.73, "interband_onset_eV": null, "width_of_clear_window_above_plasmon_eV": 0.4, "reflectance_percent": {"450 nm": 25, "550 nm": 19, "633 nm": 8, "650 nm": 7}, "permittivity_at_633_nm": {"ε1": 2.6, "ε2": 1.2}, "dip_in_reflectance": {"wavelength_nm": 670, "reflectance_percent": 6}, "interband_ε2": {"0.5 eV": 3.3, "0.75 eV": 4.7, "1 eV": 5.5, "1.25 eV": 2.4, "1.5 eV": 1.4, "2 eV": 0.93, "3 eV": 5.9, "5 eV": 8.0}, "colour_CIELAB": {"L*": 48, "a*": -10, "b*": -15, "C*": 18}, "sunlight_absorbed_by_an_opaque_piece_percent": 54, "daylight_through_a_10_nm_film_percent": 77, "width_of_hyperbolic_range_eV": 0.0, "absorption_of_a_small_sphere_in_water_um2_per_um3": {"400 to 700 nm": 8.3, "700 to 1350 nm": 27}, "mean_interband_ε2_from_800_to_2500_nm": 3.6}, "structure": {"cell": {"a": 8.156, "c": 20.13}, "sites": [["Y", "6c", 0, 0, 0.2456], ["Y", "18h", 0.1639, 0.8361, 0.5778], ["As", "9d", 0.5, 0, 0.5], ["P", "3b", 0, 0, 0.5], ["Se", "3a", 0, 0, 0], ["Se", "9e", 0.5, 0, 0]], "relaxed_in": "r²SCAN", "starting_structure": "a calculated one from the Alexandria database"}, "ground_state": {"method": "r²SCAN", "program": "dft", "energy_above_hull_meV_per_atom": 2, "magnetic_order": "none"}, "notes_on_the_results": {"notes": ["The free electrons' plasma energy is 4.45 eV (4.7 across c and 4.0 along c). The plasmon is given for light polarised across c, where the crystal conducts best. With the transitions between bands, the lowest plasmon lies at 1.73 eV, where that polarisation's ε₁ rises through zero and ε₂, with the free electrons' part, is 1.0. By axis, the lowest plasmons are: 1.73 eV across c and none under 8 eV (a zero at 1.69 eV is too damped) along c.", "Up to 8 eV, the mean ε₂ of the transitions between bands has local peaks of 6.9 at 0.9 eV and 8.7 at 5.6 eV. For light polarised across c, the ε₂ of the transitions between bands is already over 1 at 0.3 eV, the lowest energy that is looked at, so no onset is given. But it falls under 1 higher up. Counting only energies below 5 eV, it stays there longest from 1.30 eV, and that stretch ends at 2.13 eV. It stays under 1 from the plasmon up to 2.13 eV, which is a clear window of 0.40 eV.", "At 633 nm, depending on the polarisation, it reflects 7% across c and 10% along c, a contrast of 3 points.", "Between 0.5 and 5 eV, a small sphere of it in water absorbs with its most prominent peak at 1.49 eV, where its cross-section for each volume is 94 μm² per μm³ and ε is −3.5 + 1.4i for the polarisation that absorbs most. The sphere's plasmon needs ε₁ near −3.5 and a small ε₂.", "From 6.40 eV to 7.22 eV, ε₁ is negative for one polarisation and positive for another. But to count as hyperbolic it has to be larger in size than ε₂ in both, and no such range is 0.05 eV wide. Within that stretch it comes nearest at 6.88 eV, where ε is −1.2 + 7.2i across c and 0.86 + 6.9i along c."]}, "run_times": {"this_property": ["r²SCAN single point with independent-particle optics (16 atoms, 196 k-points, 250 bands, k·p interpolation between the k-points): 3.3 min on 4 vCPUs (AMD EPYC)."]}}